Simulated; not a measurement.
{"formula": "Sr6N3H2Cl", "space_group": "P-3m1", "property": "relaxed structure and formation energy", "method": {"name": "r²SCAN", "program": "our DFT code", "known_error": "On compounds other than oxides and halides in our tests, it missed measured formation enthalpies by 0.06 eV per atom and volumes by 1.6% on average. Its competing phases and elements may have used any of our builds. Put on one zero, their energies agreed within 0.13 meV per atom in nine of ten, but about one magnetic run in fifty ended in another state."}, "notes": ["A learned potential took the relaxation's first steps, and DFT finished it. No distortion of lower symmetry was looked for, except any that an order of spins or orbitals brings, so the crystal may be unstable against one.", "The hull is built from a list of measured and predicted phases of these elements, in the same method. Most of those were relaxed by a learned potential and then loosely by DFT, which in a few left the potential's cell as it was.", "A label such as Sr1 counts that element's sites, in the structure's order.", "Our list of phases has no other structure of this formula, so none was compared.", "The gap in r²SCAN is typically 20 to 30% too narrow, by our tests."], "values": {"formation_energy_eV_per_atom": -1.069, "energy_above_hull_meV_per_atom": 2, "cohesive_energy_eV_per_atom": 3.66, "band_gap_eV": 2.19, "gap_is_direct": true, "least_direct_gap_eV": 2.19, "density_g_per_cm3": 4.01, "volume_Å3_per_atom": 20.87, "magnetic_order": "none", "dimensions_of_bonding": 3, "is_polar": false, "nearest_neighbours_Å": {"Sr–N": 2.59, "Sr–H": 2.85, "Sr–Cl": 3.12}, "neighbours": {"Sr1 and Sr2": "3 N at 2.59 to 2.60 Å and 3 H at 2.85 Å [SrN₃H₃ octahedron, uneven bonds, angles 85 to 95°]", "Sr3": "3 N at 2.59 Å and 3 Cl at 3.12 Å [SrN₃Cl₃ octahedron, angles 76 to 95°]", "N1 and N2": "6 Sr at 2.59 to 2.60 Å", "H": "6 Sr at 2.85 Å", "Cl": "6 Sr at 3.12 Å"}, "shortest_distances_of_other_pairs_Å": {"Sr–Sr": 3.5}, "lowest_mixture_of_other_formulas": [{"formula": "Sr2NH", "space_group": "R-3m", "share_of_atoms": 0.667, "formation_energy_eV_per_atom": -0.766, "structure_is_from": "the Materials Project"}, {"formula": "Sr2NCl", "space_group": "R-3m", "share_of_atoms": 0.333, "formation_energy_eV_per_atom": -1.68, "structure_is_from": "the Materials Project"}], "energy_above_that_mixture_meV_per_atom": 2}, "structure": {"cell": {"a": 3.835, "c": 19.656}, "sites": [["Sr", "2c", 0, 0, 0.2507], ["Sr", "2d", "1/3", "2/3", 0.0688], ["Sr", "2d", "1/3", "2/3", 0.6117], ["N", "1a", 0, 0, 0], ["N", "2d", "1/3", "2/3", 0.3197], ["H", "2d", "1/3", "2/3", 0.8402], ["Cl", "1b", 0, 0, 0.5]], "relaxed_in": "r²SCAN", "before_relaxation": {"source": "a calculated one, made by putting other elements into a structure from the Materials Project or the Crystallography Open Database and relaxing it with the learned potential PET-OMat", "space_group": "P-3m1", "cell": {"a": 3.86, "c": 19.769}, "sites": [["Sr", "2c", 0, 0, 0.2503], ["Sr", "2d", "1/3", "2/3", 0.0689], ["Sr", "2d", "1/3", "2/3", 0.6121], ["N", "1a", 0, 0, 0], ["N", "2d", "1/3", "2/3", 0.3194], ["H", "2d", "1/3", "2/3", 0.8402], ["Cl", "1b", 0, 0, 0.5]]}}, "repeats": [{"of": "relaxation and ground state", "report": ["VASP relaxed Sr₆N₃H₂Cl again in r²SCAN, from our DFT code's structure but with its own starting spins, with VASP's own PAW files and energies of the elements. Our DFT code's values are in brackets.", "It has space group P-3m1, with a = 3.835 Å (3.835 Å), c = 19.655 Å (19.656 Å).", "Formation energy: −1.072 eV per atom (−1.069).", "Volume: 20.86 Å³ per atom (20.87).", "Gap: 2.20 eV (2.19)."], "run_times": {"this_calculation": ["The learned potential PET-OMat, finite-difference Hessian to precondition DFT's relaxation, 2 runs (12 atoms): 10 to 12 s each on 4 vCPUs (AMD EPYC)."]}}], "notes_on_the_results": {"notes": ["Through their 3 N and 3 H, Sr1 and Sr2 each share edges with 12 Sr, and corners with 6 Sr (Sr–N/H–Sr 180°). Through its 3 N and 3 Cl, Sr3 shares edges with 12 Sr, and corners with 6 Sr (Sr–N/Cl–Sr 180°).", "The formation energy is relative to fcc Sr (ferromagnetic in r²SCAN, unlike the real metal; the moments lower that metal by about 8 meV per Sr atom), N₂ molecules, H₂ molecules and Cl₂ molecules.", "No moments survive from a start with parallel spins.", "The band gap is direct, at M."]}, "run_times": {"relaxation_and_ground_state": ["The learned potential PET-MAD, first guess at the structure, which DFT may not use (12 atoms): 14 s on 4 vCPUs (Intel Xeon).", "Our DFT code, r²SCAN single point (12 atoms, 36 k-points, spin-polarised): 8 s on 4 vCPUs (Intel Xeon).", "Our DFT code, r²SCAN relaxation (12 atoms, 36 k-points, 6 steps): 11 s on 4 vCPUs (Intel Xeon).", "Our DFT code, r²SCAN relaxation (12 atoms, 200 k-points, 2 steps): 6 s on 16 vCPUs (AMD EPYC).", "Our DFT code, r²SCAN single point with band energies, 2 runs (12 atoms, 36 k-points): 8 s (bands at 5 k-points) and 14 s (bands at 38 k-points) on 4 vCPUs (AMD EPYC).", "Together these used 5.3 vCPU-minutes."]}}